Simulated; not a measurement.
{"formula": "GaAl3", "space_group": "I4/mmm", "property": "Bader charges", "method": {"name": "r²SCAN, with Bader's analysis of the density", "program": "our DFT code", "known_error": "In our tests on over 100 crystals, our DFT code's and VASP's mean charges of an element differed by 0.01 e in the median, and by about 0.3 e at most, in perchlorates, where our DFT code's match a calculation with all the electrons."}, "notes": ["A Bader charge is not an oxidation state: in a salt it's usually smaller, and in an alloy it also counts how the atoms share the space.", "Our own script averages the atoms' charges, and gives any maximum of the density on a bond between two like atoms of a non-metal or metalloid to those atoms.", "Electrons between the atoms, as in an electride, count as an atom's unless the density has a maximum there."], "structure": {"cell": {"a": 3.999, "c": 8.079}, "sites": [["Ga", "2a", 0, 0, 0], ["Al", "2b", 0, 0, 0.5], ["Al", "4d", 0, 0.5, 0.25]], "relaxed_in": "r²SCAN", "starting_structure": "a calculated one from the Alexandria database"}, "values": {"mean_charges_e": {"Ga": -0.83, "Al": 0.28}, "mean_basin_volumes_Å3": {"Ga": 19.8, "Al": 14.9}}, "ground_state": {"method": "r²SCAN", "program": "our DFT code", "energy_above_hull_meV_per_atom": 54, "magnetic_order": "none"}, "run_times": {"this_property": ["Our DFT code, r²SCAN single point with Bader charges (4 atoms, 3,200 k-points): 13 s on 4 vCPUs (Intel Xeon)."]}}